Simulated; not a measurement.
{"formula": "Sr2CoTaO6", "space_group": "Fm-3m", "property": "point defect", "of": {"defect": "La on Sr's site"}, "method": {"name": "DD-RSH-CAM supercell at one k-point, with the atoms held where r²SCAN left them after a search in PBEsol, and corrected for its size", "program": "VASP 6.6.1, with our DFT code for the band gap and the permittivities, and pydefect 0.10.1 for the correction", "known_error": "Seventeen donors' levels were 0.19 eV from measured ones on average, but the six deeper than 0.1 eV were 0.4 off and the worst 1.7."}, "notes": ["Charges from +1 to −1 were calculated, in a supercell of 60 atoms whose images lie 9.5 Å apart. There, at one mean-value k-point, away from Γ, VASP relaxed ten defect structures with PBEsol, and then, with r²SCAN, the best at each charge that the defect held. A relaxation stops, often at its first step in the second functional, once it is predicted to gain under 4 meV more in the first or 8 meV in the second, and that gain is counted. One that runs out of steps may have up to 50 meV left. The size correction (after Kumagai and Oba) uses a static permittivity of 21.", "Only the nearest neighbours are listed, so longer bonds may be left out. The host's Co may turn high-spin beside a defect, which wasn't sought, so lower states may have been missed.", "The remaining notes are on the crystal's structure and ground state.", "The gap in r²SCAN is typically 20 to 30% too narrow, by our tests."], "caution": "Some of these results are doubtful; see the notes after them.", "values": {"host_band_gap_eV": 5.68, "stable_charges": [1, 0], "further_charges_may_be_stable": true, "transition_levels": [{"charges": "+1/0", "above_valence_band_eV": 3.16, "below_conduction_band_eV": 2.51}]}, "structure": {"cell": {"a": 7.765}, "sites": [["Sr", "8c", 0.25, 0.25, 0.25], ["Co", "4a", 0, 0, 0], ["Ta", "4b", 0.5, 0.5, 0.5], ["O", "24e", 0.2461, 0, 0]], "relaxed_in": "r²SCAN", "starting_structure": "a calculated one from the Open Quantum Materials Database"}, "ground_state": {"method": "r²SCAN", "program": "our DFT code", "energy_above_hull_meV_per_atom": 0, "magnetic_order": "none"}, "notes_on_the_results": {"notes": ["VASP then ran DD-RSH-CAM on two of the defect's structures and on the perfect cell, with the atoms held. Those are the states that were stable in r²SCAN or might become so, with any other spin that lay lowest in PBEsol but that neither of the two could hold, and the hybrid hasn't tested any other charge. The valence-band top is the perfect cell's highest level, moved by r²SCAN's step from its k-point to the true top, and the gap of 5.7 eV is DD-RSH-CAM's by our DFT code. These values leave out spin–orbit coupling, which narrows the ground state's gap by 0.03 eV. DD-RSH-CAM's share of exact exchange falls from 100% at short range to 18% at long range, which is the inverse of the crystal's electronic permittivity, and is half way between at 0.3 Å. Where a band edge is made of d levels whose shell isn't full, DD-RSH-CAM's gap can be far too wide: by 1 to 3 eV in the monoxides from MnO to NiO (Liu et al., 2020, J. Phys.: Condens. Matter 32, 015502). In our tests it is 0.7 eV too wide in TiO₂, whose shell is empty, and in LiCoO₂, whose cobalt has no moment, it is 6.5 eV where HSE06 gives 4.2.", "As the Fermi level rises through the gap, the defect's charge goes from +1 to 0. (+1/0) lies 3.16 eV above the valence-band top and 2.51 eV below the conduction-band bottom. No negative state was found to be stable in the gap (but no starting structure put a second electron into the first one's distortion).", "Counting from the valence-band top, the study from r²SCAN's energies, in HSE06's gap of 4.0 eV, has (+1/0) at 3.57 eV. That puts (+1/0) 0.41 eV below HSE06's conduction-band bottom. That study's energy at a charge of 0 isn't plain r²SCAN's, whose self-interaction tends to spread a carrier. The trapped electron's energy is taken from its orbital, as calculated in the same structure without that carrier.", "At a charge of +1, it has 12 O at 2.68 to 2.71 Å, where Sr had 12 O at 2.75 Å. At a charge of 0, with one unpaired electron and 89% of the atoms' spin on one Co, it has 12 O at 2.62 to 2.77 Å, where Sr had 12 O at 2.75 Å.", "At a charge of 0, DD-RSH-CAM leaves a force of 0.8 eV/Å, net of any in the perfect cell, on an atom, so that state might gain up to some tenths of an eV by relaxing. With self-interaction taken out, the study in r²SCAN traps an electron 0.41 eV from the conduction-band bottom, at a charge of 0. Methods can differ by half an eV or more on such a carrier, even on one structure.", "Where La has a partly filled d or f shell, its levels are less sure, since its structures and spins come from semilocal functionals, and a hybrid too can misplace such a shell. At a charge of −1 the extra electrons spread widely from each of the search's usual starting structures that settled in PBEsol, whose conduction band lies too low. So four distorted starting structures were relaxed again at a k-point where that band lies 0.19 eV higher. None gave a settled structure with those electrons localised in the gap. A DX centre isn't ruled out."]}, "run_times": {"this_property": ["Our DFT code, r²SCAN DFPT permittivity and Born charges with their ground state (10 atoms, 5×5×5 k-mesh, further k-points of its own for the field's response): 43 s on 4 vCPUs (AMD EPYC).", "Our DFT code, RPA@r²SCAN dielectric matrix at one q-point with its ground state (10 atoms, 4 k-points, 1,051 empty bands, 150 eV screening cutoff): 7 s on 16 vCPUs (AMD EPYC).", "Our DFT code, DD-RSH-CAM single point (10 atoms, 5×5×5 k-mesh): 18 s on 16 vCPUs (AMD EPYC).", "Our DFT code, DD-RSH-CAM's screened stand-in single point with band energies (10 atoms, 5×5×5 k-mesh, bands at 1 k-point): 26 s on 16 vCPUs (AMD EPYC).", "Our DFT code, r²SCAN single point (10 atoms, 5×5×5 k-mesh): 5 s on 4 vCPUs (AMD EPYC).", "Our DFT code, HSE06 single point with band energies (10 atoms, 5×5×5 k-mesh, bands at 1 k-point): 11 s on 16 vCPUs (AMD EPYC).", "Our DFT code, r²SCAN single point with band energies (10 atoms, 6×6×6 k-mesh, bands at 4 k-points): 6 s on 4 vCPUs (AMD EPYC).", "Our DFT code, r²SCAN DFPT Γ-point phonons, permittivity and Born charges with their ground state (10 atoms, 5×5×5 k-mesh, further k-points of its own for the field's response): 27 s on 16 vCPUs (AMD EPYC).", "pydefect, finite-size charge corrections, 16 runs: 2 to 4 s each on 4 vCPUs (AMD EPYC), summing to 42 s.", "Its runs, timed or not, include those on the perfect crystal, and the semilocal search for the defect's structures."]}}